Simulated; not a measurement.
{"formula": "YAuBi2", "space_group": "I4/mmm", "property": "optical response and colour of a metal", "method": {"name": "r²SCAN+rVV10", "program": "dft", "known_error": "In our tests on 21 metals, its reflectance near 633 nm missed the measured one by 4 percentage points in the median, but by 19 to 28 in copper, TiN and AuAl₂, and in an earlier test by 38 in VN."}, "notes": ["The spectrum is that of independent particles, without local fields or spin–orbit coupling. The free electrons' damping isn't calculated, but taken as 0.1 eV. The transitions between bands are smeared by 0.1 eV, and their lifetimes, which would smooth peaks and dips, are left out.", "A reflectance is a flat surface's at normal incidence, and the colour is that of its mirror reflection in daylight. They and ε are means over polarisations. The film is free-standing and has that mean ε, and the sunlight is AM1.5G. The sphere is far smaller than the wavelength, and a value for a range is a mean over photon energy.", "r²SCAN+rVV10 puts the filled d bands of Au too high, so any transitions from them begin too low, in a true metal by some tenths of an eV.", "The lowest plasmon is taken as the first energy at which ε₁ rises through zero with an ε₂ under 2, or under 5 if that zero is sharp. The strongest peak of energy loss can lie far higher. Over 8 eV ε₁ often grazes zero, so the plasmon can be many eV wide, and another zero could have counted. Its energy hasn't been tested against measurement."], "structure": {"cell": {"a": 4.577, "c": 19.734}, "sites": [["Y", "4e", 0, 0, 0.1369], ["Au", "4d", 0, 0.5, 0.25], ["Bi", "4c", 0, 0.5, 0], ["Bi", "4e", 0, 0, 0.3466]], "relaxed_in": "r²SCAN+rVV10", "starting_structure": "a calculated one from the Alexandria database"}, "values": {"unscreened_plasma_energy_of_free_electrons_eV": 4.56, "least_unscreened_plasma_energy_over_polarisations_eV": 2.66, "polarisation_of_plasmon_and_onset": "across c", "lowest_plasmon_eV": 13.26, "interband_onset_eV": null, "reflectance_percent": {"450 nm": 65, "550 nm": 67, "633 nm": 66, "650 nm": 66}, "permittivity_at_633_nm": {"ε1": -5.1, "ε2": 32}, "interband_ε2": {"0.5 eV": 63, "0.75 eV": 42, "1 eV": 39, "1.25 eV": 31, "1.5 eV": 32, "2 eV": 31, "3 eV": 13, "5 eV": 6.4}, "plasmonic_quality_−ε1/ε2_at_633_nm": 0.16, "colour_CIELAB": {"L*": 85, "a*": -2, "b*": 1, "C*": 3}, "sunlight_absorbed_by_an_opaque_piece_percent": 34, "daylight_through_a_10_nm_film_percent": 14, "width_of_hyperbolic_range_eV": 0.0, "absorption_of_a_small_sphere_in_water_um2_per_um3": {"400 to 700 nm": 12, "700 to 1350 nm": 3.3}, "mean_interband_ε2_from_800_to_2500_nm": 39}, "ground_state": {"method": "r²SCAN+rVV10", "program": "dft", "energy_above_hull_meV_per_atom": 85, "magnetic_order": "none"}, "notes_on_the_results": {"notes": ["The free electrons' plasma energy is 4.56 eV (5.3 across c and 2.7 along c). The plasmon is given for light polarised across c, where the crystal conducts best. With the transitions between bands, the lowest plasmon lies at 13.26 eV, where that polarisation's ε₁ rises through zero and ε₂, with the free electrons' part, is 0.78.", "For light polarised across c, the ε₂ of the transitions between bands is already over 1 at 0.3 eV, the lowest energy that is looked at, so no onset is given. A clear window, in which it stays under 1 just above the plasmon, is looked for only where the plasmon lies under 5 eV.", "At 633 nm, by axis, ε is −12 + 26i across c and 8.5 + 44i along c. Depending on the polarisation, it reflects 67% across c and 63% along c, a contrast of 4 points.", "The absorption of a small sphere of it in water has no strong, clear peak between 0.5 and 5 eV, but rises to 80 μm² per μm³ by 5 eV. The sphere's plasmon needs ε₁ near −3.5 and a small ε₂.", "From 0.42 eV to 2.13 eV, ε₁ is negative for one polarisation and positive for another. But to count as hyperbolic it has to be larger in size than ε₂ in both, and no such range is 0.05 eV wide. Within that stretch it comes nearest at 0.72 eV, where ε is −40 + 58i across c and 17 + 30i along c.", "The remaining notes are on the crystal's structure and ground state.", "Another structure of this formula, one built by analogy in space group P4/nmm, lies 22 meV per atom below the crystal."]}, "run_times": {"this_property": ["r²SCAN+rVV10 single point with independent-particle optics (8 atoms, 392 k-points, 196-point k-mesh for the optics, 129 bands, k·p interpolation between the k-points): 2.1 min on 4 vCPUs (Intel Xeon)."]}}